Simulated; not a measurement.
{"formula": "BaMnF4", "space_group": "I4_1/amd", "property": "orbital make-up of the electronic states", "method": {"name": "r²SCAN+U (U = 1.7 eV on Mn), with Löwdin's projections of the states", "program": "our DFT code", "known_error": "In our tests on eleven compounds of Cr to Ni, VASP's U, which acts on other orbitals than our DFT code's, gave the d states 1 to 9 points more of the valence edge, in one made the lowest empty state another band's, and moved the d states' centre up by up to 0.4 eV and the anion's p down by up to 0.6 in the five where those were compared, while another choice of orbitals often changes a share by 10 to 60% of itself."}, "notes": ["Our DFT code projects the states on free atoms' orbitals, made orthogonal by Löwdin's method, and our own script averages over energy, so counts and shares are approximate.", "A shell's centre is the mean energy of the middle 80% of its filled states, over all its element's atoms, and its marks are the means around their 10% and 90% points. Its count includes its share of the bonds, so a formally empty shell has one too.", "What a shell has below the lowest energy that is counted, as in the 2s bands of N, O and F, is left out, so its count can be short.", "Energies are from the valence-band top, and states are counted down to −12 eV, or −17 for Ba 5p. A shell may have gaps between its marks, so its centre is a mean and needn't be a level. Weight in a distant band can pull a mark far out, and the centre too.", "The U lowers the filled states of the shell that it acts on and raises the empty ones, so these figures depend on its size.", "The shares of the highest filled and the lowest empty state are means over any states that are degenerate with them. Those within 0.3 eV can differ, since a flatter band nearby can outweigh that state.", "The empty d shell of Ba is projected on for the shares, and not for the counts.", "The d shell of Ba is wide enough to take in part of the neighbours' states, so its weight in the filled states can be too high.", "These states are calculated without spin–orbit coupling, which would split Ba 5p.", "The remaining notes are on the crystal's structure and ground state.", "In our tests on five chlorides and bromides, the gap in r²SCAN with a U was up to 1.5 eV too narrow. We have tested no fluoride, whose gap may be several eV too narrow.", "r²SCAN+U can choose the wrong magnetic order, or give one to a crystal that really has none."], "caution": "Some of these results are doubtful; see the notes after them.", "structure": {"origin_choice": 2, "cell": {"a": 8.02, "c": 7.469}, "sites": [["Ba", "4a", 0, 0.75, 0.125], ["Mn", "4b", 0, 0.25, 0.375], ["F", "16h", 0, 0.0729, 0.1877]], "relaxed_in": "r²SCAN+U (U = 1.7 eV on Mn)", "starting_structure": "a calculated one from the Alexandria database"}, "values": {"filled_shells": {"Ba 5p": {"electrons_per_atom": 5.9, "centre_eV": -10.27, "lower_mark_eV": -10.4, "upper_mark_eV": -8.8}, "Mn 3d": {"electrons_per_atom": 5.2, "centre_eV": -1.55, "lower_mark_eV": -4.3, "upper_mark_eV": 0.0}, "F 2p": {"electrons_per_atom": 5.8, "centre_eV": -3.34, "lower_mark_eV": -4.4, "upper_mark_eV": -2.2}}, "shares_within_0.3_eV_of_the_valence_band_top_percent": {"Mn 3d": 66, "F 2p": 31, "Ba 5d": 1, "the rest": 2}, "shares_within_0.3_eV_of_the_conduction_band_bottom_percent": {"Mn 3d": 4, "F 2p": 4, "the rest": 91}, "shares_of_the_highest_filled_state_percent": {"Mn 3d": 64, "F 2p": 33, "the rest": 3}, "shares_of_the_lowest_empty_state_percent": {"Mn 3d": 4, "F 2p": 3, "the rest": 94}}, "ground_state": {"method": "r²SCAN+U", "program": "our DFT code", "energy_above_hull_meV_per_atom": 103, "magnetic_order": "antiferromagnetic", "kind_of_order_is_decided_in_this_method": false}, "notes_on_the_results": {"notes": ["The highest energy at which Ba 5p holds most of the states is −10.05 eV, and the next band begins 5.15 eV above that.", "The rest of the states lies in shells that aren't named, such as most elements' outer s, or in no orbital, as between the atoms. At the conduction-band bottom it is so large that the named shells are a poor description. Most metals' empty p shells aren't projected on, so their neighbours' counts and shares take in part of that weight.", "The remaining notes are on the crystal's structure and ground state.", "The crystal lies 103 meV per atom above another structure of this formula, a measured one (COD 2104461) in space group Cmc2_1.", "The magnetic order is undecided, since the lowest states are too close to rank with confidence.", "The gap depends on the order: in r²SCAN+U and on the same k-points, another state, with a net moment of 5.0 μB per formula unit, has a gap that is 0.26 eV narrower."]}, "run_times": {"this_property": ["Our DFT code, r²SCAN+U single point with density of states, 2 runs (12 atoms, 5×5×5 k-mesh, 10×10×10 k-mesh for the density of states, spin-polarised): 65 to 83 s each on 16 vCPUs (Intel Xeon).", "Of these, the runs added for the analysis of the shells (methods run: r²SCAN+U) used 22 vCPU-minutes.", "Of these, the runs added for the analysis of the band edges (methods run: r²SCAN+U) used 17 vCPU-minutes.", "A calculation may also rest on runs that weren't added for it."]}}